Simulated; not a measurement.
{"fragment": "AlCl3", "formula": "AlCl3", "covered_by": "hfac*, 4 in the cell, or 2.2 a nm²", "abbreviations": {"hfac": "hexafluoroacetylacetonate, C5HO2F6"}, "face": "θ-CuAl₂(001)", "about": "Part of a network of reactions for the thermal atomic layer deposition of CuAl2 on itself. The slab was cut from the crystal at rev-vdW-DF2's lattice (a = 6.044, c = 4.870 Å), and is 7.1 Å thick, with its lowest 55% of atoms held and Al outermost. In rev-vdW-DF2 it had the lowest surface energy of 29 endings of 9 low-index faces that aren't polar, each in its smallest cell, at chemical potentials midway between those of the film's equilibria with its two neighbouring solids. In rev-vdW-DF2's tests of this slab with Cl, CO and an adatom, a finer k-mesh than the energies' moved an energy of adsorption by up to 0.07 eV (5.8%), a wider cell (where the site was the same) by 0.02 eV (1.8%), and more held layers by 0.10 eV (8.0%), where the percentages are of those energies' mean size. The film is taken to be this form of the crystal, though it may grow in another, or be amorphous.", "method": "Plane-wave PAW DFT in our DFT code. rev-vdW-DF2 made the structures and vibrations, from starts that learned potentials proposed, and r²SCAN+rVV10, optB88-vdW and RPBE are single points on those structures. optB88-vdW is close kin to rev-vdW-DF2, so their agreement shows little. RPBE has no dispersion, so it binds large fragments too weakly, to the slab and to each other. A star marks what is adsorbed. Energies are electronic, with no zero-point energy unless they say so. PET-MAD ran with D3 dispersion. The slab is Al80Cu30, with its lowest 60 atoms held, in a cell of 1.83 nm² by 27.5 Å, with a dipole correction. Its k-mesh is 2×2 shifted for structures and 3×3 for energies, which are extrapolated from a Gaussian smearing of 0.2 eV. Each energy had a search for lower electronic states. rev-vdW-DF2's also tested for a magnet, and the other methods have spin only where it found one. In a bond or a structure the slab's atoms are marked (s) and the layer's (l), and z is from the slab's highest atom under the layer alone. Atoms count as bonded within 1.22 times the sum of their covalent radii plus 0.1 Å, and hollows of different stacking aren't told apart. Wavenumbers are with the slab held still, so by the reduced mass the stretch of a bond to one of its atoms is too low, by up to about half where that atom is much the lighter. The layer is held still too, so the stretch of a heavy atom's bond to one of its light atoms can be several times too low. The layer's copies are spectators, and whatever the equation names is added to them. Every structure has that same count, which stay whole on the slab but are arranged anew, and its energy is taken against the layer alone, as its own search arranged it, which needn't be the lowest way. What is added can squeeze the spectators into the rest of a small cell, which can cost more than on a wide face at this coverage. Only a metal atom that is added, bare or in a complex, may bond to spectators, and not if one of its ligands is their like. Any other bond to one counts as another species, and so as another step. Whether such a layer would form, or last at a process's temperature, isn't tested here.", "the_layer_alone_in_rev-vdW-DF2": {"copies_by_their_bonds": {"C to 1 Al; O to 1 Al; O to 2 Al": 2, "C to 1 Al; O to 2 Al (×2)": 2}}, "known_errors": ["Against 9 binding energies of H, O and small molecules on Ru, Rh and Ir, derived from measurements, the mean absolute error was 0.33 eV (29% of the mean size) in rev-vdW-DF2, 0.49 (43%) in r²SCAN+rVV10, 0.33 (29%) in optB88-vdW and 0.29 (25%) in RPBE. In rev-vdW-DF2, all of them were too strong. RPBE's error is mostly that of NH₃ and two alkanes, which it binds too weakly or not at all. In rev-vdW-DF2, 7 differences between them of over 0.2 eV (0.61 on average) were 25% off, and 100% had the right sign. So rev-vdW-DF2 missed our pass mark (0.2 eV and 25%, with differences under 50% off and 85% right in sign). Trends between faces are barely tested. No measured case had a halogen, a precursor or a large ligand, or was on Mo or a compound.", "In all 26 whole reactions that were checked against tabulated enthalpies (of metal halides, carbonyls and RuO₄), all four methods put the way from the gaseous precursor to the film too far uphill, by a mean 1.6 to 1.9 eV a molecule (47% to 57% of the mean size). Their spread doesn't show this error, and how it's shared among the steps is unknown.", "That check is of clean faces. Among spectators only two values were checked, water's binding among O on Ru and CO's barrier to burning among O on Rh (with 0.44 of a layer, against the measured 0.5), and the mean absolute error was 0.18 eV (20% of the mean size) in rev-vdW-DF2, 0.33 (37%) in r²SCAN+rVV10, 0.18 (21%) in optB88-vdW and 0.27 (30%) in RPBE. These are too few for a pass.", "A lower arrangement may exist. A fragment that is no step's reactant has seldom had such a start.", "Of 161 random states and tops on covered faces, a search twice as long from another seed found one lower by over 0.1 eV for 29 (18%), by 1.12 eV at most, and only a higher one for 25. It found one for 1 of the 2 that had none.", "In 14 random cases with no spin in the narrower cells, VASP's r²SCAN+rVV10 gave the saddles' heights over their two ends within 0.008 eV of this program's on average (1.0% of their mean size), and 0.04 eV at worst."], "search": "The learned potential PET-MAD relaxed 112 starts, and then 128 changes to the lowest. The starts brought the free molecule down onto the layer or into a hole in it, or took its poses from the clean face, so a lower form may lie behind a barrier. Some were set aside, as a spectator broke up (28 starts); it broke up (2 starts). Another learned potential relaxed the lowest again. DFT relaxed 6 of the proposed structures.", "reaction": "AlCl3(g) → AlCl3*", "its_energy_eV": {"covered": {"rev-vdW-DF2": -1.18, "r²SCAN+rVV10": -1.46, "optB88-vdW": -1.38, "RPBE": 0.36, "range": "1.82 eV, 166% of their mean size (0.28 eV without RPBE)", "signs": "differ, but only by RPBE's"}, "clean": {"rev-vdW-DF2": -1.83, "r²SCAN+rVV10": -1.8, "optB88-vdW": -1.92, "RPBE": -1.13}}, "rise_from_the_clean_face_eV": {"rev-vdW-DF2": 0.65, "r²SCAN+rVV10": 0.35, "optB88-vdW": 0.54, "RPBE": 1.49, "range": "1.14 eV, 150% of their mean size (0.30 eV without RPBE)", "signs": "agree"}, "entrance": "PET-MAD pressed the molecule through the layer onto the slab and lifted it off in several ways, and DFT relaxed only the highest point of the lowest one or two, with the height of its centre held and springs that keep its bonds from stretching far, which can raise it. A point whose layer then moved by over 0.8 Å is passed over, so the easiest way in may be lower. It lay 2.7 Å from the slab, and at -0.58 eV against the free molecule in rev-vdW-DF2. So no clear barrier over the gas was seen, but the potential may hide one further in. The layer moved by up to 0.8 Å in that relaxation, so a point further in may lie higher.", "in_rev-vdW-DF2": {"bonded": "Al to 1 Al; Cl to 1 Al (×2)", "bonded_on_the_clean_face": "Al to 1 Al; Cl to 1 Al (×2)", "bonds_to_the_slab_Å": {"Al1–Al(s)": [2.59], "Cl3–Al(s)": [2.29], "Cl4–Al(s)": [2.34]}, "own_bonds_Å": {"Al1–Cl2": 2.12, "Al1–Cl3": 2.31, "Al1–Cl4": 2.24}, "bader_charge_e": "not given, as its basins were doubtful", "work_function_eV": {"the_layer_alone": 5.09, "with_it": 5.27}, "to_the_nearest_spectators_Å": ["Cl3–F(l) 2.83", "Cl4–F(l) 2.94", "Cl4–O(l) 2.97"], "structure_Å": "Al1 0.00 0.00 2.22; Cl2 -0.20 0.34 4.30; Cl3 2.28 -0.28 2.02; Cl4 -0.48 -2.18 2.08; Al(s) -0.79 0.81 -0.10; Al(s) 2.64 -0.39 -0.24; Al(s) -0.14 -2.55 -0.21; F(l) 4.36 1.03 3.41; F(l) -2.65 -4.15 1.74; O(l) 1.12 -4.63 1.59"}, "notes": ["Some of the clean face's values are from a cell of another width."], "run_times": ["a search for a fragment's layers with the learned potential PET-MAD (208 atoms): 3,384 s on 16 vCPUs (AMD EPYC).", "anneals by molecular dynamics, and relaxations with a learned potential, and not DFT (166 atoms): 98 s on one shared H100.", "relaxations with a learned potential, and not DFT, 2 runs (166 to 170 atoms): 2 s each on one shared H100.", "rev-vdW-DF2 relaxation of a slab in our DFT code, 11 runs (166 to 170 atoms): 114 to 852 s each on 16 vCPUs (AMD EPYC, Intel Xeon).", "rev-vdW-DF2 single point on a slab in our DFT code, with a search for lower electronic states, 5 runs (166 to 170 atoms): 46 to 717 s each on 16 vCPUs (AMD EPYC, Intel Xeon).", "a search for a fragment's poses with the learned potential PET-MAD (114 atoms): 880 s on 16 vCPUs (Intel Xeon).", "a search for a fragment's poses among spectators with the learned potential PET-MAD (170 atoms): 5,801 s on 16 vCPUs (Intel Xeon).", "a run of our DFT code that needed more memory, 2 runs (166 to 170 atoms): 320 to 487 s each on 16 vCPUs (AMD EPYC, Intel Xeon).", "rev-vdW-DF2 single point on a slab in our DFT code, with a search for lower electronic states, 2 runs (166 to 170 atoms): 151 to 341 s each on 32 vCPUs (AMD EPYC, Intel Xeon).", "r²SCAN+rVV10 single point on a slab in our DFT code, with a search for lower electronic states, 4 runs (166 to 170 atoms): 391 to 1,220 s each on 16 vCPUs (Intel Xeon).", "optB88-vdW single point on a slab in our DFT code, with a search for lower electronic states, 4 runs (166 to 170 atoms): 116 to 242 s each on 16 vCPUs (AMD EPYC, Intel Xeon).", "RPBE single point on a slab in our DFT code, with a search for lower electronic states, 4 runs (166 to 170 atoms): 94 to 342 s each on 16 vCPUs (AMD EPYC, Intel Xeon).", "rev-vdW-DF2 force constants of an adsorbate by finite differences in our DFT code (170 atoms): 694 s on 16 vCPUs (AMD EPYC).", "rev-vdW-DF2 relaxation with a molecule's height held in our DFT code, with the learned potential PET-MAD choosing the steps, 2 runs (170 atoms): 339 to 371 s each on 16 vCPUs (AMD EPYC)."]}